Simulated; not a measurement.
{"formula": "MnFeCoAl", "space_group": "F-43m", "property": "orbital make-up of the electronic states", "method": {"name": "r²SCAN, with Löwdin's projections of the states", "program": "our DFT code", "known_error": "In our tests on 61 crystals, our DFT code and VASP agreed within 0.05 eV on a centre and 1 point on a share nine times in ten, but another choice of orbitals often changes a share by 10 to 60% of itself, and typically moves a centre by 0.1 eV, or by 0.3 for an early metal's d and 0.7 for a metal's p."}, "notes": ["Our DFT code projects the states on free atoms' orbitals, made orthogonal by Löwdin's method, and our own script averages over energy, so counts and shares are approximate.", "A shell's centre is the mean energy of the middle 80% of its filled states, over all its element's atoms, and its marks are the means around their 10% and 90% points. Its count includes its share of the bonds, so a formally empty shell has one too.", "Energies are from the Fermi level, and states are counted down to −12 eV, or −17 for Al 3p. A shell may have gaps between its marks, so its centre is a mean and needn't be a level. Weight in a distant band can pull a mark far out, and the centre too.", "Densities of states are of both spins, and are converged to about 5%, except beside narrow peaks and in dips. Those at the Fermi level are averaged over about 0.1 eV, so beside a steep edge they take in its tail.", "The rest of the states lies in shells that aren't named, such as most elements' outer s, or in no orbital, as between the atoms. Most metals' empty p shells aren't projected on, so their neighbours' counts and shares take in part of that weight.", "The remaining notes are on the crystal's structure and ground state.", "r²SCAN puts the magnetic metals Cr, Fe and Co too low in energy beside many of their compounds, so one that has been made can seem unstable, most of all where that element is among its competing phases.", "r²SCAN can give a metal moments that are too large, or that the real one lacks, and can choose the wrong order."], "structure": {"cell": {"a": 5.758}, "sites": [["Mn", "4a", 0, 0, 0], ["Fe", "4c", 0.25, 0.25, 0.25], ["Co", "4d", 0.75, 0.75, 0.75], ["Al", "4b", 0.5, 0.5, 0.5]], "relaxed_in": "r²SCAN", "starting_structure": "a calculated one from the Materials Project"}, "values": {"filled_shells": {"Mn 3d": {"electrons_per_atom": 5.7, "centre_eV": -2.93, "lower_mark_eV": -4.8, "upper_mark_eV": -1.2}, "Fe 3d": {"electrons_per_atom": 6.9, "centre_eV": -2.37, "lower_mark_eV": -4.1, "upper_mark_eV": -0.7}, "Co 3d": {"electrons_per_atom": 7.9, "centre_eV": -2.34, "lower_mark_eV": -4.2, "upper_mark_eV": -1.1}, "Al 3p": {"electrons_per_atom": 2.7, "centre_eV": -3.74, "lower_mark_eV": -6.5, "upper_mark_eV": -1.2}}, "states_at_the_fermi_level_per_eV_per_atom": 0.59, "mean_states_per_eV_per_atom_in_ranges_from_the_fermi_level": {"−1.5 to 0 eV": 0.97, "−0.3 to 0 eV": 0.48, "0 to 0.3 eV": 0.73, "0 to 1.5 eV": 0.71}, "shares_at_the_fermi_level_percent": {"Fe 3d": 56, "Mn 3d": 21, "Co 3d": 9, "Al 3p": 7, "the rest": 7}, "states_at_the_fermi_level_per_eV_per_atom_of_its_element": {"Mn 3d": 0.51, "Fe 3d": 1.33, "Co 3d": 0.21, "Al 3p": 0.17}}, "ground_state": {"method": "r²SCAN", "program": "our DFT code", "energy_above_hull_meV_per_atom": 135, "magnetic_order": "ferrimagnetic"}, "notes_on_the_results": {"notes": ["Within 1.5 eV of the Fermi level the density of states, per eV and atom and averaged over about 0.1 eV, is highest (2.10) at −1.30 eV. It stays above half of that from −2.18 to −0.88 eV, which reaches beyond those 1.5 eV. Within 1.5 eV of the Fermi level it is lowest (0.26) at −0.50 eV."]}, "run_times": {"this_property": ["Our DFT code, r²SCAN single point with density of states (4 atoms, 11×11×11 k-mesh, 20×20×20 k-mesh for the density of states, spin-polarised): 28 s on 4 vCPUs (AMD EPYC)."]}}